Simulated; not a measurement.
{"formula": "AsO2", "space_group": "C2/c", "property": "Bader charges", "method": {"name": "r²SCAN, with Bader's analysis of the density", "program": "our DFT code", "known_error": "In our tests on over 100 crystals, our DFT code's and VASP's mean charges of an element differed by 0.01 e in the median, and by about 0.3 e at most, in perchlorates, where our DFT code's match a calculation with all the electrons."}, "notes": ["Sites are numbered by element in the order of the structure's list, and are given only where an element's atoms differ by 0.05 e or more.", "A Bader charge is not an oxidation state: in a salt it's usually smaller, and in an alloy it also counts how the atoms share the space.", "Our own script averages the atoms' charges, and gives any maximum of the density on a bond between two like atoms of a non-metal or metalloid to those atoms.", "The remaining notes are on the crystal's structure and ground state.", "The gap in r²SCAN is typically 20 to 30% too narrow, by our tests."], "values": {"mean_charges_e": {"As": 2.4, "O": -1.2}, "charges_of_unlike_sites_e": {"As1": 2.92, "As2": 1.89}, "mean_basin_volumes_Å3": {"As": 9.4, "O": 11.0}}, "structure": {"cell": {"a": 11.399, "b": 4.487, "c": 5.03, "beta": 103.14}, "sites": [["As", "4c", 0.25, 0.25, 0], ["As", "4e", 0, 0.1949, 0.25], ["O", "8f", 0.0933, 0.0933, 0.9597], ["O", "8f", 0.1955, 0.4477, 0.6786]], "relaxed_in": "r²SCAN", "starting_structure": "a calculated one from the Open Quantum Materials Database"}, "ground_state": {"method": "r²SCAN", "program": "our DFT code", "energy_above_hull_meV_per_atom": 96, "magnetic_order": "none"}, "notes_on_the_results": {"notes": ["The remaining notes are on the crystal's structure and ground state.", "The crystal lies 96 meV per atom above another structure of this formula, a measured one (COD 9007637) in space group Pnma, whose strongest bonds, judged by their lengths, form layers."]}, "run_times": {"this_property": ["Our DFT code, r²SCAN single point with Bader charges (12 atoms, 360 k-points): 37 s on 4 vCPUs (Intel Xeon)."]}}